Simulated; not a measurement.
{"property": "adsorption energy", "adsorbate": "XeF2", "adsorbate_name": "xenon difluoride", "adsorbate_formula": "F2Xe", "surface": "a free monolayer of h-BN", "series": ["Adsorption of fluorinating gases on a free monolayer of h-BN, changing the gas", "Adsorption of XeF2 on layered materials, changing the material"], "definition": "The energy of the slab with one adsorbate, less those of the relaxed clean slab and the free adsorbate, so that a negative one means binding. It has no zero-point, thermal or spin–orbit term.", "method": "Plane-wave PAW DFT, with a dipole correction and Gaussian smearing of 0.01 eV, extrapolated to none. r²SCAN+rVV10 relaxed the slabs at a cutoff of 570 eV with the Γ point. rev-vdW-DF2, RPBE-D3, HSE06-D3 and ωB97M-V are self-consistent single points on those structures, at 510 eV (570 for ωB97M-V). D3 is the dftd3 library's, with zero damping for RPBE and Becke–Johnson damping for HSE06. The free adsorbate is in a box, at Γ. The DFT code's cutoffs are the middle of a smooth edge, and its single points have its search for lower electronic states. The slab's runs have no spin, and that with the adsorbate was tested for a magnetic state.", "slab": "The sheet has the bulk crystal's lattice, and one atom is held so that it can't drift. Its cell has 25 B and 25 N, and one adsorbate on one side, which is 0.74 per nm².", "search": "The learned potential PET-MAD with D3 proposed poses from 80 starts and 24 further moves. DFT took a few steps in 7 trials, and went on to relax 5. The search was for the whole molecule, and didn't look for its reactions, whose products may lie much lower. Starts were put in contact, so a barrier may lie between the gas and a structure here.", "known_errors": "Against 9 measured energies of hydrocarbons, N₂ and CO on graphite or graphene, r²SCAN+rVV10 passed our check. It missed them by 0.01 eV on average (3% of their mean), and changes between like cases by 0.02 eV (7%). The other methods' errors in the energies were 6% in rev-vdW-DF2 and 6% in RPBE-D3. None of those adsorbates had F or Xe, so this case counts as unchecked. In 76 adsorptions of molecules on silicon and, less often, its oxide and nitride, mostly weak ones, the mean differences from our values corrected to CCSD(T) were 8% (0.05 eV) for r²SCAN+rVV10, 10% for rev-vdW-DF2, 12% for ωB97M-V, 15% for RPBE-D3 and 17% for HSE06-D3. In 70 random cases, two searches that were at least as thorough as this one differed by over 0.05 eV in five (by up to 1.2 eV, or about 50%), and in a sixth only one of them found a minimum with the molecule whole. So a lower structure is missed in a few per cent or more. In 25 cases, 1.3 to 2 times the area moved the energy by 0.02 eV on average (1%), and 0.19 at most. In 27 cases on nine crystalline faces, a slab half as thick again moved it by 0.01 eV on average (1%) and 0.08 at most, but on rutile TiO₂(110) the thickness moved it by up to 0.3 eV (12%).", "adsorption_energy_eV": {"r²SCAN+rVV10": -0.27, "rev-vdW-DF2": -0.23, "RPBE-D3": -0.22, "HSE06-D3": -0.27, "ωB97M-V": -0.29}, "agreement": "The 5 functionals agree on the sign. They span 0.07 eV, or 26% of r²SCAN+rVV10's value.", "lower_product_from_another_start": {"about": "So in r²SCAN+rVV10 the whole adsorbate is at best metastable. The barrier to this wasn't calculated and may be high, and other products may lie lower.", "mesh": "This state may have a partly filled band, so it and the clean slab also had single points with a Γ-centred 3×3 mesh. Those move its energy in r²SCAN+rVV10 only by 0.01 eV (1% of the first value), and the first mesh's values are kept.", "binding": "It is split into Xe (with no bond to the surface) and 2 × F (bonded to the surface's B). Within the adsorbate 2 Xe–F bonds opened.", "energy_from_the_same_zero_eV": {"r²SCAN+rVV10": -0.52, "rev-vdW-DF2": -0.43, "RPBE-D3": -0.47, "HSE06-D3": 0.07, "ωB97M-V": null}, "why_null": {"ωB97M-V": "This state may have a partly filled band, which a hybrid with full exchange at long range doesn't suit."}}, "in_r²SCAN+rVV10": {"geometry": {"about": "A bond here is a distance within 0.4 Å of the sum of two covalent radii, or 0.3 Å with H.", "binding": "No atom of it is within bonding distance of the surface, and it has no ordinary hydrogen bond.", "pair_that_comes_nearest_to_a_bond_ang": {"adsorbate Xe to surface B": 3.52}, "height_of_its_lowest_F_over_the_outermost_B_and_N_ang": 3.17, "its_most_changed_bonds_free_and_adsorbed_ang": {"Xe–F": [[1.993, 1.998], [1.993, 1.996]]}, "largest_move_in_the_slab_but_for_H_ang": {"N": 0.07}, "shortest_distance_to_its_periodic_images_ang": 9.08}, "parts_of_the_energy_eV": {"straining_the_slab": 0.0, "straining_the_adsorbate": 0.0, "joining_the_two_in_those_shapes": -0.27}, "rVV10's_term_within_the_whole_eV": -0.17, "bader_charges_e": {"net_on_the_adsorbate's_atoms": -0.01}, "dipole_of_the_free_adsorbate_debye": 0.0, "shift_of_the_vacuum_level_on_adsorption_eV": 0.01, "vibrations": {"about": "Harmonic and unscaled. The slab is fixed. Modes against the surface are rough, and those under 100 cm⁻¹ aren't listed.", "free_per_cm": [549, 508, 209, 208], "adsorbed_per_cm": [538, 503, 210, 206], "change_of_zero_point_energy_on_adsorption_eV": 0.01}, "structure": {"about": "In Å, from the slab's nearest atom, with z along the outward normal.", "cell_ang": [[12.503, 0.0, 0.0], [-6.251, 10.828, 0.0], [0.0, 0.0, 21.0]], "adsorbate": ["Xe 2.23 -1.13 3.30", "F 4.03 -2.00 3.38", "F 0.43 -0.27 3.18"], "nearest_atoms_of_the_slab": ["B 0.00 0.00 0.00", "N 1.25 -0.72 -0.03", "B 3.76 -2.17 -0.01", "B 2.50 0.00 -0.03", "B 1.25 -2.17 -0.02", "N -1.25 -0.72 0.00", "N 0.00 1.44 0.01", "N 3.75 -0.72 -0.01", "N 5.00 -2.89 -0.01", "N 2.50 -2.89 0.00"]}}, "orbital_levels_from_the_vacuum_eV": {"about": "A thin slab's edges differ from a thick crystal's, and may be those of either face. An empty level within 1.2 eV of the vacuum is left out.", "r²SCAN+rVV10": {"clean_slab_over_the_whole_zone": {"highest_filled": -6.03}, "free_adsorbate": {"highest_filled": -8.55, "lowest_empty": -3.85}, "clean_slab_on_the_mesh": {"highest_filled": -6.44}, "with_the_adsorbate_on_the_mesh": {"highest_filled": -6.43, "lowest_empty": -3.84, "shares_of_those_on_the_adsorbate": [0.0, 0.98]}}, "HSE06": {"clean_slab_over_the_whole_zone": {"highest_filled": -6.57}, "free_adsorbate": {"highest_filled": -9.5, "lowest_empty": -3.48}, "clean_slab_on_the_mesh": {"highest_filled": -7.0}, "with_the_adsorbate_on_the_mesh": {"highest_filled": -7.0, "lowest_empty": -3.42, "shares_of_those_on_the_adsorbate": [0.0, 0.98]}}}, "runs_below": "They are those on the slab with its adsorbate, and any that ran out of memory. The references' had like inputs, and are left out with their warnings. The first steps were stopped after six on purpose, which the DFT code can call a failure.", "run_times": ["search for poses with the learned potential PET-MAD-S 1.6.0 and D3 (53 atoms): 458 s on 16 vCPUs (AMD EPYC).", "r²SCAN+rVV10 first steps from several poses in the DFT code, 2 runs (53 atoms): 105 to 122 s each on 8 vCPUs (AMD EPYC, Intel Xeon).", "r²SCAN+rVV10 relaxation, 6 runs (53 atoms): 15 to 563 s each on 8 vCPUs (AMD EPYC, Intel Xeon).", "r²SCAN+rVV10 forces at displaced structures, for vibrations, in the DFT code (53 atoms): 266 s on 8 vCPUs (AMD EPYC).", "r²SCAN+rVV10 single point, 5 runs (53 atoms): 44 to 538 s each on 8 vCPUs (AMD EPYC, Intel Xeon).", "rev-vdW-DF2 and RPBE single points, 2 runs (53 atoms): 22 to 707 s each on 8 vCPUs (AMD EPYC).", "HSE06 single point, 2 runs (53 atoms): 156 to 2,621 s each on 8 vCPUs (Intel Xeon).", "ωB97M-V single point (53 atoms): 192 s on 8 vCPUs (AMD EPYC).", "run in the DFT code that needed more memory: 2,959 s on 8 vCPUs (AMD EPYC).", "ωB97M-V single point (53 atoms): 2,497 s on 16 vCPUs (AMD EPYC)."]}